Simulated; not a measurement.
{"formula": "Co4PtGa5", "space_group": "P4/mmm", "property": "magnetic moments under pressure", "method": {"name": "r²SCAN, from cells of slightly less and more volume with the shape and atoms relaxed, at 0 K", "program": "dft", "known_error": "In our tests of r²SCAN on three strongly magnetic metals, the net moment's fall with pressure was within 12% of the measured one in two of them, but three times too small in YFe₂, and in 29 crystals whose d ln m/d ln V was 1 or more, another meta-GGA found no magnetic order in half, and typically differed by a factor of two in the rest."}, "notes": ["The values leave out spin–orbit coupling.", "The remaining notes are on the crystal's structure and ground state.", "r²SCAN puts the magnetic metals Cr, Fe and Co too low in energy beside many of their compounds, so one that has been made can seem unstable, most of all where that element is among its competing phases.", "r²SCAN can give a metal moments that are too large, or that the real one lacks, and can choose the wrong order."], "structure": {"cell": {"a": 2.918, "c": 14.453}, "sites": [["Co", "2g", 0, 0, 0.2104], ["Co", "2g", 0, 0, 0.4039], ["Pt", "1a", 0, 0, 0], ["Ga", "1d", 0.5, 0.5, 0.5], ["Ga", "2h", 0.5, 0.5, 0.1175], ["Ga", "2h", 0.5, 0.5, 0.3083]], "relaxed_in": "r²SCAN", "starting_structure": "a calculated one from the Alexandria database"}, "values": {"log_moment_slope_with_log_volume": 1.96, "hydrostatic_bulk_modulus_GPa": 185}, "ground_state": {"method": "r²SCAN", "program": "dft", "energy_above_hull_meV_per_atom": 58, "magnetic_order": "antiferromagnetic"}, "notes_on_the_results": {"notes": ["With 2% less and more volume (steps of 0.02 in ln V), and the shape and atoms relaxed, in the same magnetic order, the pressure changes by +3.89 and −3.51 GPa, which is a bulk modulus of 185 GPa. Each 1% of volume changes a by 0.36% and c by 0.27%.", "The integral of the spin density's size, which is 0.41 μB per atom, changes by −3.84% when squeezed and by +3.99% when stretched, so d ln m/d ln V is 1.96."]}, "run_times": {"this_property": ["r²SCAN relaxation in a fixed cell, 5 runs (20 atoms, 392 k-points, spin-polarised): from 19 s (1 step) to 77 s (4 steps) on 16 vCPUs, summing to 4.2 min."]}}